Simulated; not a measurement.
{"formula": "VMn4Ga3", "space_group": "P4/mmm", "property": "plasma frequency and Fermi velocity", "method": {"name": "r²SCAN", "program": "The DFT code and BoltzTraP2 26.3.1", "known_error": "In our tests on 28 metals, its plasma frequencies missed the measured ones by 13% in the median and were mostly too high, most of all in the magnets Fe and FeSn, at 1.7 and 2.6 times the measured."}, "notes": ["BoltzTraP2 interpolated the bands from 432 irreducible k-points. The sums over the Fermi surface are at 300 K, without spin–orbit coupling. The plasma frequency is Drude's, unscreened. All electrons are taken to have one mean free path λ, which isn't calculated. Correlations that make electrons heavier are left out.", "These are the figures of the magnetic order that is given, and can change much with that order.", "The remaining notes are on the crystal's structure and ground state.", "r²SCAN can give a metal moments that are too large, or that the real one lacks, and can choose the wrong order.", "r²SCAN's large moments on Mn made several metals' volumes over 5% too large in our tests."], "values": {"plasma_frequency_eV": 4.2, "rms_fermi_velocity_1e5_m_per_s": 5.58, "resistivity_times_mean_free_path_1e-16_ohm_m2": 18.3, "lowest_plasma_frequency_eV": 2.43, "highest_plasma_frequency_eV": 4.84, "resistivity_times_mean_free_path_along_best_axis_1e-16_ohm_m2": 14.3, "resistivity_times_mean_free_path_along_worst_axis_1e-16_ohm_m2": 42.2, "spin_polarisation_of_current_percent": 80}, "structure": {"cell": {"a": 3.134, "c": 11.579}, "sites": [["V", "1a", 0, 0, 0], ["Mn", "2h", 0.5, 0.5, 0.122], ["Mn", "2h", 0.5, 0.5, 0.3754], ["Ga", "1b", 0, 0, 0.5], ["Ga", "2g", 0, 0, 0.2454]], "relaxed_in": "r²SCAN", "starting_structure": "a calculated one from the Alexandria database"}, "ground_state": {"method": "r²SCAN", "program": "dft", "energy_above_hull_meV_per_atom": 54, "magnetic_order": "ferrimagnetic"}, "notes_on_the_results": {"notes": ["The plasma frequency is 4.84 eV in the ab plane and 2.43 along c, with a root mean square of 4.20.", "The resistivity times λ is 14.3 × 10⁻¹⁶ Ω m² in the ab plane and 42.2 along c, with a harmonic mean of 18.3.", "The mean plasma frequency is 3.97 eV for the majority spin and 1.34 eV for the minority spin, which add in squares. In these sums the two spins have 0.15 and 0.15 states per eV and atom, with root-mean-square velocities of 7.48 and 2.53 × 10⁵ m/s. With one relaxation time, the current's spin polarisation is 80%, in favour of the majority spin."]}, "run_times": {"this_property": ["r²SCAN single point with band energies, 5 runs (8 atoms, 726 k-points, spin-polarised): from 7 s (bands at 84 k-points) to 21 s (bands at 320 k-points) on 16 vCPUs, summing to 76 s.", "BoltzTraP2, band interpolation and Boltzmann transport, 3 runs (8 atoms, 12 bands): from 14 s (84 irreducible k-points) to 19 s (432 irreducible k-points) on 4 vCPUs (Intel Xeon), summing to 47 s.", "Together these used 23 vCPU-minutes."]}}